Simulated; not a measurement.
{"formula": "Cu3SbSe4", "space_group": "I-42m", "property": "an insulator's quasiparticle gap, as photoemission measures it", "method": {"name": "G₀W₀, starting from the crystal as relaxed in HSE06", "program": "dft", "settings": {"start": "HSE06"}, "as_run": ["G₀W₀ from HSE06, by the DFT code, on the structure that HSE06 relaxed in the DFT code, with the screening's full dependence on frequency and without spin–orbit coupling or phonons."], "by_quantity": ["band gap, least direct gap: G₀W₀ from HSE06"], "in_general": "One step of many-body perturbation theory corrects a starting functional's band edges for screened exchange and correlation. Excitons, phonons and spin–orbit coupling, which usually lower absorption edges, are left out. Started from r²SCAN it averaged 0.1 eV above 24 simple solids' measured gaps, and started from HSE06 0.3, scattering by 0.2. Those tests extrapolated the basis, where this calculation takes the DFT code's correction for it, and their errors needn't hold where compact d or f levels form a band edge. The DFT code calculates the quasiparticle levels. Our own scripts extrapolate them in k-points, apply the DFT code's correction for the incomplete basis, interpolate the corrections onto the crystal's denser bands, and for heavy atoms may estimate spin–orbit coupling from its effect in r²SCAN."}, "notes": ["G₀W₀ from HSE06, by the DFT code, on the structure that HSE06 relaxed in the DFT code, with the screening's full dependence on frequency and without spin–orbit coupling or phonons."], "caution": "Some of these results are doubtful; see the notes after them.", "values": {"band_gap_by_G₀W₀_from_HSE06_in_eV": 0.36, "least_direct_gap_by_G₀W₀_from_HSE06_in_eV": 0.36, "excess_of_the_least_direct_gap_over_the_band_gap_by_G₀W₀_from_HSE06_in_eV": 0}, "structure": {"cell": {"a": 5.689, "c": 11.341}, "sites": [["Cu", "2a", 0, 0, 0], ["Cu", "4d", 0, 0.5, 0.25], ["Sb", "2b", 0, 0, 0.5], ["Se", "8i", 0.2432, 0.2432, 0.1306]], "relaxed_in": "HSE06", "starting_structure": "a measured one from the Crystallography Open Database"}, "notes_on_the_results": {"notes": ["Band gap by G₀W₀: 0.36 eV, direct, at Γ.", "In HSE06, G₀W₀'s two edge states lie 0.28 eV apart. With bare exact exchange in place of HSE06's exchange and correlation they would lie 6.3 eV apart, so screening takes back 5.9 eV. The quasiparticles' weights Z are 0.69 at the top and 0.72 at the bottom.", "Convergence: 75 k-points, with the screening and the empty bands cut off at 100 eV, give an unconverged 0.08 eV between the final edge states. Extrapolating the mesh, from 32 and 75 points, changes that by +0.04 eV. The DFT code's own correction for the incomplete basis, taken from two further runs on that finer mesh, one without it and one with it and with the program's own choice of bands and screening cutoff, changes those states' separation by +0.24 eV. The numerical error is about ±0.25 eV, mostly from the basis. That error's share from the basis isn't measured for this crystal, but is taken as 40% of the correction, and at least 0.25 eV.", "So narrow a gap in HSE06 screens too strongly, and one step of GW from it is unreliable. The compact d levels of Cu converge very slowly with the basis in GW, so where they form a band edge, the gap rests on the DFT code's correction for that basis, and may be off by a few tenths of an eV. Spin–orbit coupling on Sb can narrow the gap by tenths of an eV or more where its p or d states form a band edge, above all a degenerate one."], "on_the_method": {"caveats": ["So narrow a gap in HSE06 screens too strongly, and one step of GW from it is unreliable. The compact d levels of Cu converge very slowly with the basis in GW, so where they form a band edge, the gap rests on the DFT code's correction for that basis, and may be off by a few tenths of an eV.", "The numerical error is about ±0.25 eV, mostly from the basis. That error's share from the basis isn't measured for this crystal, but is taken as 40% of the correction, and at least 0.25 eV."], "uncertainty_of_the_calculation": {"band gap": "0.25 eV"}}}, "run_times": {"this_calculation": ["HSE06 ground state for G₀W₀, with its SCF unconverged (8 atoms, 32 k-points): 76 s on 4 vCPUs (Intel Xeon).", "G₀W₀@HSE06 quasiparticle energies with their ground state (8 atoms, 32 k-points, 485 bands, 100 eV screening cutoff): 18 min on 4 vCPUs (Intel Xeon).", "G₀W₀@HSE06 quasiparticle energies with their ground state (8 atoms, 75 k-points, 485 bands, 100 eV screening cutoff): 19 min on 16 vCPUs (Intel Xeon).", "G₀W₀@HSE06 quasiparticle energies without the basis correction, with their ground state (8 atoms, 75 k-points, 485 bands, 100 eV screening cutoff): 53 s on 16 vCPUs (Intel Xeon).", "G₀W₀@HSE06 quasiparticle energies with the basis correction, with their ground state (8 atoms, 75 k-points, 322 bands, 100 eV screening cutoff): 50 s on 16 vCPUs (Intel Xeon).", "r²SCAN single point with band energies (8 atoms, 245 k-points, bands at 12 k-points): 32 s on 4 vCPUs (Intel Xeon).", "Together these used 7.0 vCPU-hours."]}}